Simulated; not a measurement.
{"guest": "Zr", "face": "PtSi(011)", "about": "Zr in place of Si, from the face inwards. That bears on whether it gathers at the face of a growing film of PtSi, or is buried in it. The face was cut from the crystal with a = 5.66, b = 3.63, c = 5.97 Å, with Si outermost.", "method": "Plane-wave PAW DFT in VASP 6.6.1, with its usual datasets at 450 eV. rev-vdW-DF2 made the structures, from the proposals of the learned potential PET-MAD. RPBE, BEEF-vdW and r²SCAN+rVV10 are single points on those, with all lengths scaled to each one's own lattice. The face is an ideal one, in a small cell with no other defect, and energies are electronic unless they say otherwise. The slab is Pt32Si32, 11.3 Å thick with its lowest 20 atoms held, in a cell of 0.79 nm² by 24.9 Å. Its k-mesh is 3×3 for structures and 4×4 shifted for energies, which are extrapolated from a Gaussian smearing of 0.2 eV, and have a dipole correction. The slab's runs have no spin, and each state was tested for a magnet from one start in rev-vdW-DF2. As the clean slab relaxed, an atom moved by 0.34 Å from the ideal cut. Against rev-vdW-DF2's, lengths are +0.7% in RPBE, +0.5% in BEEF-vdW, -0.5% in r²SCAN+rVV10. The guest is counted from solid Zr, and the atom that it replaces from solid Si, which needn't be in equilibrium with this compound.", "search": "One Si atom was replaced in each of 4 of its planes. At each site, PET-MAD relaxed 32 starts up to 1.5 Å off the site, and DFT the lowest one or two that stayed within 2.4 Å of it and left the other atoms on theirs. Any structure in which whole planes of the film had slid was set aside, even if lower, since these values are for the unfaulted film. The guest may be lower between the atoms, on top of the face, or where a neighbour has filled the site, none of which is sought here, and nor is any barrier.", "known_errors": ["Our check against measurements, mostly quoted ones, had only lone atoms in pure metals, with no halogen and only two on a lattice site. It added the interstitials' zero-point energies. For the deepest H's energy against the enthalpy of solution in the bulk, in 14 cases (H), rev-vdW-DF2 was off by a mean 0.11 eV (24% of their mean size), and by 21% in the changes between them, which met our mark. The first figure is 42% in RPBE, 52% in BEEF-vdW and 23% in r²SCAN+rVV10. For the face's state against the deepest, beside the enthalpy of segregation, in 15 cases (C, S, Si and H), rev-vdW-DF2 was off by a mean 0.29 eV (23% of their mean size), and by 56% in the changes between them, which missed our mark. The first figure is 25% in RPBE, 25% in BEEF-vdW and 30% in r²SCAN+rVV10. Those on a lattice site were off by 0.70 eV (50%) and 0.75 eV (79%), against measurements that we had marked beforehand as weak.", "In random samples, the differences between a case's states and tops moved by a mean 0.01 eV (1% of their mean size) and at most 0.10 eV, in 174 cases, with two more k-points each way in rev-vdW-DF2. Lone atoms' formation energies then moved by a mean 0.01 eV (1% of their mean size) and at most 0.14 eV, in 171 cases. The Bader charges' grid wasn't tested.", "Our DFT code, a second code with its own datasets, differed on the energies between states and tops by a mean 0.02 eV (1% of their mean size) and at most 0.14 eV, in 122 cases, and in r²SCAN+rVV10 by a mean 0.02 eV (1% of their mean size) and at most 0.15 eV, in 122 cases. It didn't repeat the formation energies.", "On lattice sites, a larger slab moved those differences in rev-vdW-DF2 by a mean 0.11 eV (13% of their mean size) and at most 0.53 eV, in 18 cases, and the formation energies by a mean 0.09 eV (5% of their mean size) and at most 0.59 eV, in 20 cases.", "Between the atoms, a larger slab moved those differences in rev-vdW-DF2 by a mean 0.08 eV (4% of their mean size) and at most 0.37 eV, in 9 cases, and the formation energies by a mean 0.05 eV (4% of their mean size) and at most 0.20 eV, in 9 cases.", "With three times the starts, on the same potential, 1 of 119 states and 1 of 15 tops were new or over 0.05 eV lower."], "sites": [{"site_under_the_outermost_atoms_Å": 0.0, "the_guest_lies": "in the site", "formation_energy_eV": {"rev-vdW-DF2": 0.15, "RPBE": 0.2, "BEEF-vdW": 0.19, "r²SCAN+rVV10": -0.01, "range": "0.21 eV, 153% of their mean size", "signs": "too near zero to tell"}, "energy_over_that_at_5.1_Å_eV": {"rev-vdW-DF2": -0.16, "RPBE": -0.09, "BEEF-vdW": -0.14, "r²SCAN+rVV10": -0.29, "range": "0.20 eV, 118% of their mean size", "signs": "agree"}, "in_rev-vdW-DF2": {"move_off_the_site_Å": 0.34, "height_over_the_clean_face's_outermost_atoms_Å": 0.31, "nearest_neighbours_Å": {"Pt": [2.66, 2.67, 2.71, 2.75], "Si": [2.93]}, "bader_charge_e": 1.49, "largest_move_of_a_film_atom_Å": 0.06, "it_and_its_neighbours_Å": "Zr 0.00 0.00 0.31; Pt -1.09 2.03 -1.01; Pt 2.12 -0.63 -1.17; Pt -0.13 -2.38 -0.98; Pt -2.26 -0.55 -1.16; Si 1.20 1.52 -1.89"}}, {"site_under_the_outermost_atoms_Å": 1.9, "the_guest_lies": "in the site", "formation_energy_eV": {"rev-vdW-DF2": 0.33, "RPBE": 0.31, "BEEF-vdW": 0.31, "r²SCAN+rVV10": 0.27, "range": "0.06 eV, 20% of their mean size", "signs": "agree"}, "energy_over_that_at_5.1_Å_eV": {"rev-vdW-DF2": 0.03, "RPBE": 0.02, "BEEF-vdW": -0.02, "r²SCAN+rVV10": -0.01, "range": "0.05 eV, of values near zero", "signs": "too near zero to tell"}, "in_rev-vdW-DF2": {"move_off_the_site_Å": 0.55, "height_over_the_clean_face's_outermost_atoms_Å": -1.96, "nearest_neighbours_Å": {"Pt": [2.64, 2.67, 2.69, 2.75, 2.83, 2.9], "Si": [2.89, 3.04, 3.14, 3.19]}, "bader_charge_e": 1.7, "largest_move_of_a_film_atom_Å": 1.01, "it_and_its_neighbours_Å": "Zr 0.00 0.00 -1.96; Pt 0.76 -1.78 -0.17; Pt 2.12 1.00 -0.69; Pt -0.81 -0.54 -4.47; Pt -2.41 0.86 -0.97; Pt -0.14 2.70 -1.12; Si -1.59 -1.18 0.13; Pt 0.59 2.06 -3.92; Si 2.78 -1.21 -1.66; Si -2.93 -0.08 -3.10; Si -0.74 -2.88 -3.10"}}, {"site_under_the_outermost_atoms_Å": 3.1, "the_guest_lies": "in the site", "formation_energy_eV": {"rev-vdW-DF2": -0.15, "RPBE": -0.17, "BEEF-vdW": -0.16, "r²SCAN+rVV10": -0.22, "range": "0.07 eV, 40% of their mean size", "signs": "agree"}, "energy_over_that_at_5.1_Å_eV": {"rev-vdW-DF2": -0.45, "RPBE": -0.46, "BEEF-vdW": -0.5, "r²SCAN+rVV10": -0.5, "range": "0.05 eV, 10% of their mean size", "signs": "agree"}, "in_rev-vdW-DF2": {"move_off_the_site_Å": 0.52, "height_over_the_clean_face's_outermost_atoms_Å": -2.62, "nearest_neighbours_Å": {"Pt": [2.58, 2.66, 2.69, 2.77, 2.79, 2.84], "Si": [3.03, 3.08, 3.13]}, "bader_charge_e": 1.76, "largest_move_of_a_film_atom_Å": 0.71, "it_and_its_neighbours_Å": "Zr 0.00 0.00 -2.62; Pt -0.83 -0.99 -0.39; Pt 1.80 1.05 -0.96; Pt -2.12 0.49 -4.20; Pt 0.29 2.29 -4.16; Pt 1.10 -2.15 -4.01; Pt 2.49 0.40 -3.92; Si 0.34 -2.86 -1.68; Si -1.04 -1.59 -5.04; Si -0.51 1.45 0.11"}}, {"site_under_the_outermost_atoms_Å": 5.1, "the_guest_lies": "in the site", "formation_energy_eV": {"rev-vdW-DF2": 0.31, "RPBE": 0.29, "BEEF-vdW": 0.33, "r²SCAN+rVV10": 0.28, "range": "0.05 eV, 17% of their mean size", "signs": "agree"}, "in_rev-vdW-DF2": {"move_off_the_site_Å": 0.5, "height_over_the_clean_face's_outermost_atoms_Å": -5.08, "nearest_neighbours_Å": {"Pt": [2.59, 2.6, 2.71, 2.74, 2.78, 2.89], "Si": [2.93, 3.09]}, "bader_charge_e": 1.71, "largest_move_of_a_film_atom_Å": 0.74, "it_and_its_neighbours_Å": "Zr 0.00 0.00 -5.08; Pt 1.95 -0.64 -3.50; Pt 0.34 0.88 -7.51; Pt -1.26 2.08 -3.90; Pt -0.43 -2.40 -3.84; Pt -2.58 -0.44 -4.14; Pt -1.91 -1.03 -6.98; Si 0.96 1.63 -2.85; Si -0.56 2.85 -6.13"}}], "run_times": ["rev-vdW-DF2 single points on a crystal at several volumes in VASP, 3 runs (2 to 8 atoms): 289 to 790 s each on 16 vCPUs (AMD EPYC, Intel Xeon).", "RPBE single points on a crystal at several volumes in VASP, 3 runs (2 to 8 atoms): 23 to 208 s each on 16 vCPUs (AMD EPYC, Intel Xeon).", "BEEF-vdW single points on a crystal at several volumes in VASP, 3 runs (2 to 8 atoms): 356 to 862 s each on 16 vCPUs (AMD EPYC, Intel Xeon).", "r²SCAN+rVV10 single points on a crystal at several volumes in VASP, 3 runs (2 to 8 atoms): 272 to 845 s each on 16 vCPUs (AMD EPYC).", "a search with the learned potential PET-MAD, 5 runs (64 atoms): 48 to 98 s each on 16 vCPUs (AMD EPYC).", "rev-vdW-DF2 relaxation of a slab in VASP, with the learned potential PET-MAD choosing the steps, 7 runs (64 atoms): 537 to 1,483 s each on 16 vCPUs (AMD EPYC).", "rev-vdW-DF2 single point on a slab in VASP, with Bader's charges by critic2, 10 runs (64 atoms): 338 to 1,345 s each on 16 vCPUs (AMD EPYC, Intel Xeon).", "RPBE, BEEF-vdW and r²SCAN+rVV10 single points on a slab in VASP, 5 runs (64 atoms): 1,931 to 6,391 s each on 16 vCPUs (AMD EPYC, Intel Xeon).", "rev-vdW-DF2 test for spin in VASP, 5 runs (64 atoms): 1,245 to 7,844 s each on 16 vCPUs (AMD EPYC, Intel Xeon)."]}